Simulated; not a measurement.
{"formula": "Lu4Hf3O12", "space_group": "P-1", "property": "point defect", "of": {"defect": "Nb on Hf's site", "site": ["Hf", "1a", 0, 0, 0]}, "method": {"name": "HSE06 supercell at one k-point, with the atoms held where r²SCAN left them after a search in PBEsol, and corrected for its size", "program": "VASP 6.6.1, with our DFT code for the band gap and the permittivities, and pydefect 0.10.1 for the correction"}, "notes": ["Where Nb has a partly filled d or f shell, its levels are less sure, since its structures and spins come from semilocal functionals, and a hybrid too can misplace such a shell.", "Each charge's spin was chosen at a k-point that splits degenerate levels, and in PBEsol unless another came close there, so a higher one may be the true one. Only the nearest neighbours are listed, so longer bonds may be left out.", "The remaining notes are on the crystal's structure and ground state.", "The gap in r²SCAN is typically 20 to 30% too narrow, by our tests.", "With spin–orbit coupling a gap in r²SCAN is usually too narrow, so it needn't be nearer the real one than the gap without."], "caution": "Some of these results are doubtful; see the notes after them.", "structure": {"cell": {"a": 6.237, "b": 6.259, "c": 6.438, "alpha": 99.86, "beta": 98.75, "gamma": 99.48}, "sites": [["Lu", "2i", 0.3063, 0.1349, 0.6112], ["Lu", "2i", 0.3882, 0.6986, 0.8662], ["Hf", "1a", 0, 0, 0], ["Hf", "2i", 0.1509, 0.6039, 0.3291], ["O", "2i", 0.0284, 0.6771, 0.8864], ["O", "2i", 0.0822, 0.9185, 0.3075], ["O", "2i", 0.1721, 0.4267, 0.5736], ["O", "2i", 0.3157, 0.0699, 0.941], ["O", "2i", 0.4142, 0.5812, 0.1787], ["O", "2i", 0.4149, 0.8116, 0.5681]], "relaxed_in": "r²SCAN", "starting_structure": "a guess, made by putting other elements into another crystal's structure, and relaxing or resizing it with learned potentials"}, "values": {"host_band_gap_eV": 6.2, "stable_charges": [1, 0, -1, -3], "transition_levels": [{"charges": "+1/0", "above_valence_band_eV": 3.88, "below_conduction_band_eV": 2.32}, {"charges": "0/-1", "above_valence_band_eV": 4.93, "below_conduction_band_eV": 1.27}, {"charges": "-1/-3", "above_valence_band_eV": 5.54, "below_conduction_band_eV": 0.66}]}, "ground_state": {"method": "r²SCAN", "program": "our DFT code", "energy_above_hull_meV_per_atom": 0, "magnetic_order": "none"}, "notes_on_the_results": {"notes": ["Charges from +1 to −3 were calculated, in a supercell of 76 atoms whose images lie 9.5 Å apart. There, at one mean-value k-point, away from Γ, VASP relaxed 23 defect structures with PBEsol, and then, with r²SCAN, the best at each charge that the defect held. A relaxation stops, often at its first step in the second functional, once it is predicted to gain under 4 meV more in the first or 8 meV in the second, and that gain is counted. One that runs out of steps may have up to 50 meV left. The size correction (after Kumagai and Oba) uses a static permittivity of 16.2 to 19.9 by axis. Of two sites it is on the one that is lowest at a charge of +1, by 0.08 eV in PBEsol. Its other charges were started only there, and on another site its levels may differ.", "VASP then ran HSE06 on five of the defect's structures and on the perfect cell, with the atoms held. Those are the states that were stable in r²SCAN or might become so, with any other spin that lay lowest in PBEsol but that neither of the two could hold, and the hybrid hasn't tested any other charge. The valence-band top is the perfect cell's highest level, moved by r²SCAN's step from its k-point to the true top, and the gap of 6.2 eV is HSE06's by our DFT code. These values leave out spin–orbit coupling, which narrows the ground state's gap by 0.15 eV.", "As the Fermi level rises through the gap, the defect's charge goes from +1 to 0, then −1, then −3. (+1/0) lies 3.88 eV above the valence-band top and 2.32 eV below the conduction-band bottom. (0/−1) lies 4.93 eV above the valence-band top and 1.27 eV below the conduction-band bottom. (−1/−3) lies 5.54 eV above the valence-band top and 0.66 eV below the conduction-band bottom. It takes more than one electron at once (negative U), and there the charge −2 lies 0.11 eV higher.", "Counting from the valence-band top, the study from r²SCAN's energies, in the same gap, has (+1/0) at 3.97 eV; (0/−1) at 4.90 eV; (−1/−3) at 5.37 eV.", "At a charge of +1, it has 6 O at 1.98 to 2.08 Å, where Hf had 6 O at 2.05 to 2.14 Å. At a charge of 0, with one unpaired electron and 90% of the atoms' spin on one Nb, it has 6 O at 2.02 to 2.16 Å, where Hf had 6 O at 2.05 to 2.14 Å. At a charge of −1, with two unpaired electrons and 92% of the atoms' spin on one Nb, it has 6 O at 2.11 to 2.26 Å, where Hf had 6 O at 2.05 to 2.14 Å. At a charge of −3, with two unpaired electrons and 87% of the atoms' spin on one Nb, it has 6 O at 2.14 to 2.40 Å, where Hf had 6 O at 2.05 to 2.14 Å, and lies 0.4 Å off the site.", "In r²SCAN another spin lay about as low at a charge of −3. The hybrid may not have been run with that spin, so such a charge may be more stable than it seems here.", "HSE06 often makes so wide a gap too narrow, by a few tenths of an eV or, in the widest, by over 2 eV, so levels may lie further from one edge or both than is given, and one just inside the true gap may be missed."], "on_the_method": {"known_error": "Twenty donors' levels were 0.13 eV from measured ones on average, but the eight deeper than 0.1 eV were 0.3 off and the worst 1.2."}}, "run_times": {"this_property": ["Our DFT code, r²SCAN single point (19 atoms, 48 k-points): 23 s on 4 vCPUs (AMD EPYC).", "Our DFT code, HSE06 single point with band energies (19 atoms, 3×3×3 k-mesh, bands at 6 k-points): 2.7 min on 16 vCPUs (AMD EPYC).", "Our DFT code, r²SCAN single point with band energies (19 atoms, 100 k-points, bands at 4 k-points): 15 s on 16 vCPUs (AMD EPYC).", "Our DFT code, r²SCAN DFPT Γ-point phonons, permittivity and Born charges with their ground state (19 atoms, 48 k-points, further k-points of its own for the field's response): 81 s on 16 vCPUs (AMD EPYC).", "pydefect, finite-size charge corrections, 29 runs: 2 to 3 s each on 4 vCPUs, summing to 61 s.", "Its runs, timed or not, include those on the perfect crystal, and the semilocal search for the defect's structures."]}}